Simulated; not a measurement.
{"material": "A free film of polar orthorhombic (Pca2₁) Hf0.5Zr0.5O2 with (001) faces, 6 layers of cations thick, in a 1×2 cell, at its crystal's own lattice, with 2 × (OH⁻ added on the polarisation's positive face and H⁺ added on its negative one) in the cell, doped with 1 × (1 Y for Hf and 1 interstitial H) in the cell", "series": ["A free film of polar orthorhombic (Pca2₁) Hf0.5Zr0.5O2 with (001) faces, 6 layers of cations thick, in a 1×2 cell, at its crystal's own lattice, with 2 × (OH⁻ added on the polarisation's positive face and H⁺ added on its negative one) in the cell, doped with 1 × (a dopant's neutral group) in the cell. What changes is the dopant.", "A free film of a compound in the phase polar orthorhombic (Pca2₁) with (001) faces, 6 layers of cations thick, in a 1×2 cell, at its crystal's own lattice, with 2 × (OH⁻ added on the polarisation's positive face and H⁺ added on its negative one) in the cell, doped with 1 × (1 Y for the host's cation and 1 interstitial H) in the cell. What changes is the compound.", "A free film of Hf0.5Zr0.5O2, 6 layers of cations thick, with 4 in each, at its crystal's own lattice, doped with 1 × (1 Y for Hf and 1 interstitial H) in the cell. What changes is the phase and its face."], "method": "Plane-wave PAW DFT in VASP 6.6.1, with static nuclei and a 600 eV cutoff, on a neutral periodic film of Zr12Hf11YO50H5 with 14 Å of vacuum and a dipole correction. It was cut from the crystal's r²SCAN+rVV10 structure (indexed on a cell of 5.249, 5.038 and 5.061 Å at 90.0°, 90.0° and 90.0°), with a face of 5.038 × 10.498 Å at 90.0°. Hf and Zr fill alternate planes, which cross the film. Energies are on a 2×1 k-mesh that is shifted off Γ. Levels are on a 2×1 one with Γ, which can miss a band's edge, and so are HSE06's energies, as differences from r²SCAN+rVV10's. One-shot HSE06 is HSE06's energy and levels on r²SCAN+rVV10's orbitals, without self-consistency. There is no vibrational energy, substrate or electrode. The cell has 24 cation sites, 4 in each layer, so the dopants aren't dilute. At each depth the learned potential PET-MAD, with an electrostatic term of ours, searched their sites and surroundings, from the undoped film's r²SCAN+rVV10 structure. The dopants stay in the named layers of cations, or for an anion beside them, and anything that only balances their charge may lie about a layer further. The middle is only 2 layers under a face's, so it isn't the bulk. It is both central layers, which dopants may share, so the sign of the vacuum's step there can depend on which the search took. The faces' water and hydroxyls start as in the undoped film. Their protons may move, and their O may be replaced or taken, but they weren't otherwise searched again. A vacancy is the undoped film's site that ends empty, so one at an adsorbed water's or hydroxyl's place means that this has filled the vacancy in the lattice. A dopant may also take a Zr's place, and that Zr then takes a nearby Hf's in its layer. r²SCAN+rVV10 relaxed the lowest few, with every atom free and steps from PET-MAD, and the other functionals' values are single points on the lowest that keeps the phase, or failing that the lowest. For the solution energy the undoped film takes up 1 cation of bixbyite Y2O3 and 0.5 H2O and gives off 1 cation of monoclinic HfO2, with molecules as free ones at 0 K. By our own mark, a doped film keeps its phase if the bonds of the half of its cations that lie furthest from the dopants are, as vectors, within 0.16 Å of the undoped film's on average.", "known_errors": ["r²SCAN+rVV10's segregation energies, against 4 estimated from annealed surfaces (Y in ZrO2 and Al2O3, Ca in MgO and Mg in Al2O3): 143% off on average (our mark is 50%), and 3 are too large in size; 4 of 4 have the right sign. This missed our marks. Their trends across dopants, and the solution energies, are unchecked.", "The crystals' ionisation energies in HSE06, one-shot or self-consistent, against 9 from photoemission on oxides and GaN: 7% off on average (our mark is 10%), and 3 are too large in size; the changes between them are 71% off (mark 50%), and 24 of 27 go the right way. This missed our marks.", "A search with twice the effort, from another seed, found a lower form, by over 0.05 eV a cell, in 3 of 35 of the dopants' depths that keep their phase. The largest gain was 1.05 eV a cell, or 70% of their mean solution energy.", "With hydrogen on the faces, the levels depend on which of several nearly tied arrangements is lowest. In 33 of our first 94 watered films with several forms, those within 0.1 eV of each other differed by over 0.5 eV in the vacuum's step, and by up to 1.9 eV, or 30% of an ionisation energy.", "In PBEsol, Quantum ESPRESSO's energies for each area differ from VASP's by 1.1% on average, in 82 of our bare films.", "On average over the 306 of our bare Hf0.5Zr0.5O2 films that had both, one-shot HSE06 differs from self-consistent HSE06 by 0.2% in the energy for each area, +0.05 eV (+0.6%) in the ionisation energy and +0.13 eV (+2.4%) in the gap.", "A dopant's own empty level may be further off. One-shot gaps are wider than self-consistent ones by 10% in TiO2, 32% in CeO2, and within 5% of them in our other compounds that had both.", "A doped film often has several nearly tied forms, and which is lowest can change the vacuum's step by 1 eV, or as much as its whole size."], "doubts": ["Some of these results are doubtful; see the notes after them."], "thickness_at_the_crystal's_density_nm": 1.52, "the_polarisation's_positive_face": "bottom", "segregation_energy_eV_per_Y": {"about": "The film's energy with the dopants there, over that with them in its middle.", "in the top layer": {"r²SCAN": -1.588, "PBEsol": -1.453, "LDA": -1.495, "one-shot HSE06": -1.61, "methods_agree_on_the_sign": "yes"}, "in the bottom layer": {"r²SCAN": -1.166, "PBEsol": -1.025, "LDA": -0.975, "one-shot HSE06": -1.143, "methods_agree_on_the_sign": "yes"}}, "about_the_edges": "Against the vacuum beside each face. The film's own edges are its last filled and first empty levels, wherever in the film they lie.", "the_undoped_film's_own_edges_eV": {"r²SCAN+rVV10": {"top": {"ionisation_energy": 5.89, "electron_affinity": 1.69}, "bottom": {"ionisation_energy": 6.86, "electron_affinity": 2.65}, "gap": 4.21}, "one-shot HSE06": {"top": {"ionisation_energy": 6.64, "electron_affinity": 1.31}, "bottom": {"ionisation_energy": 7.61, "electron_affinity": 2.27}, "gap": 5.33}}, "about_the_sites": "Coordinations are Hoppe's effective ones, with their weighted bond lengths, and charges are Bader's.", "with_the_dopants": {"in the top layer": {"search": "PET-MAD relaxed 862 starts, of which 0 left the phase, and r²SCAN+rVV10 relaxed 4. Of PET-MAD's starts, 4 came from the forms that like dopants or hosts take. The others ended +0.06, +0.06 and +0.06 eV from this one.", "r²SCAN+rVV10_change_in_the_bonds_far_from_them_A": 0.01, "that_change_in_each_layer_from_the_top_A": [0.24, 0.16, 0.04, 0.02, 0.0, 0.0], "solution_energy_eV_per_Y": {"r²SCAN+rVV10": -1.775, "r²SCAN": -1.627, "PBEsol": -1.573, "LDA": -1.909, "one-shot HSE06": -1.543, "methods_agree_on_the_sign": "yes"}, "change_from_the_undoped_film_in_the_top's_vacuum_over_the_bottom's_eV": {"r²SCAN+rVV10": -0.24, "r²SCAN": -0.24, "PBEsol": -0.23, "LDA": -0.24}, "the_film's_own_edges_eV": {"r²SCAN+rVV10": {"top": {"ionisation_energy": 5.61, "electron_affinity": 1.44}, "bottom": {"ionisation_energy": 6.82, "electron_affinity": 2.65}, "gap": 4.17}, "one-shot HSE06": {"top": {"ionisation_energy": 6.38, "electron_affinity": 1.13}, "bottom": {"ionisation_energy": 7.59, "electron_affinity": 2.34}, "gap": 5.25}}, "r²SCAN+rVV10_sites": [{"what": "Y", "depth_under_the_top_layer_A": -0.14, "coordination": 5.2, "bond_A": 2.25, "bader_charge_e": 2.26}, {"what": "H", "depth_under_the_top_layer_A": -2.11, "distances_to_those_before_A": [3.18]}]}, "in the middle": {"search": "PET-MAD relaxed 612 starts, of which 5 left the phase, and r²SCAN+rVV10 relaxed 3. Of PET-MAD's starts, 8 came from the forms that like dopants or hosts take. The others ended +0.06 and +0.07 eV from this one.", "r²SCAN+rVV10_change_in_the_bonds_far_from_them_A": 0.04, "that_change_in_each_layer_from_the_top_A": [0.01, 0.02, 0.06, 0.13, 0.15, 0.14], "solution_energy_eV_per_Y": {"r²SCAN+rVV10": -0.13, "r²SCAN": -0.039, "PBEsol": -0.12, "LDA": -0.415, "one-shot HSE06": 0.067, "methods_agree_on_the_sign": "no"}, "change_from_the_undoped_film_in_the_top's_vacuum_over_the_bottom's_eV": {"r²SCAN+rVV10": -0.2, "r²SCAN": -0.2, "PBEsol": -0.19, "LDA": -0.2}, "the_film's_own_edges_eV": {"r²SCAN+rVV10": {"top": {"ionisation_energy": 5.9, "electron_affinity": 2.0}, "bottom": {"ionisation_energy": 7.07, "electron_affinity": 3.17}, "gap": 3.9}, "one-shot HSE06": {"top": {"ionisation_energy": 6.66, "electron_affinity": 1.56}, "bottom": {"ionisation_energy": 7.82, "electron_affinity": 2.73}, "gap": 5.1}}, "r²SCAN+rVV10_sites": [{"what": "Y", "depth_under_the_top_layer_A": 7.68, "coordination": 6.7, "bond_A": 2.273, "bader_charge_e": 2.25}, {"what": "H", "depth_under_the_top_layer_A": 7.94, "distances_to_those_before_A": [2.85]}]}, "in the bottom layer": {"search": "PET-MAD relaxed 1032 starts, of which 0 left the phase, and r²SCAN+rVV10 relaxed 5. Of PET-MAD's starts, 2 came from the forms that like dopants or hosts take. The others ended +0.07, +0.09, +0.10 and +0.20 eV from this one.", "r²SCAN+rVV10_change_in_the_bonds_far_from_them_A": 0.01, "that_change_in_each_layer_from_the_top_A": [0.0, 0.01, 0.01, 0.04, 0.1, 0.22], "solution_energy_eV_per_Y": {"r²SCAN+rVV10": -1.312, "r²SCAN": -1.205, "PBEsol": -1.145, "LDA": -1.39, "one-shot HSE06": -1.076, "methods_agree_on_the_sign": "yes"}, "change_from_the_undoped_film_in_the_top's_vacuum_over_the_bottom's_eV": {"r²SCAN+rVV10": 0.52, "r²SCAN": 0.52, "PBEsol": 0.52, "LDA": 0.54}, "the_film's_own_edges_eV": {"r²SCAN+rVV10": {"top": {"ionisation_energy": 5.83, "electron_affinity": 1.68}, "bottom": {"ionisation_energy": 6.27, "electron_affinity": 2.12}, "gap": 4.15}, "one-shot HSE06": {"top": {"ionisation_energy": 6.58, "electron_affinity": 1.31}, "bottom": {"ionisation_energy": 7.02, "electron_affinity": 1.75}, "gap": 5.27}}, "r²SCAN+rVV10_sites": [{"what": "Y", "depth_under_the_top_layer_A": 12.65, "coordination": 4.8, "bond_A": 2.239, "bader_charge_e": 2.25}, {"what": "H", "depth_under_the_top_layer_A": 14.82, "distances_to_those_before_A": [4.73]}]}}, "r²SCAN+rVV10_structure_with_the_dopants_in_the_top_layer": {"cell_A": [[5.038, 0.0, 0.0], [-0.003, 10.498, 0.0], [0.0, 0.0, 30.4]], "fractional_positions": {"H": "0.5009 0.6256 0.7703; 0.4602 0.0883 0.7694; 0.7795 0.3530 0.7685; 0.6829 0.4587 0.2422; 0.2937 0.1824 0.2297", "O": "0.5272 0.1460 0.7473; 0.8868 0.3953 0.7468; 0.4624 0.6059 0.7401; 0.5070 0.8833 0.7387; 0.9358 0.6840 0.6824; 0.0626 0.9285 0.6793; 0.9107 0.1750 0.6782; 0.0795 0.4407 0.6718; 0.5536 0.3735 0.6618; 0.4443 0.1133 0.6588; 0.4702 0.6209 0.6569; 0.5401 0.8687 0.6549; 0.0793 0.3136 0.5949; 0.0834 0.8151 0.5944; 0.9262 0.0641 0.5940; 0.9357 0.5669 0.5937; 0.5500 0.3825 0.5761; 0.4611 0.1307 0.5756; 0.4679 0.6322 0.5737; 0.5450 0.8831 0.5737; 0.0819 0.4383 0.5128; 0.9245 0.1856 0.5123; 0.9274 0.6853 0.5115; 0.0775 0.9361 0.5111; 0.5466 0.3693 0.4926; 0.4592 0.1165 0.4920; 0.4653 0.6184 0.4907; 0.5479 0.8698 0.4902; 0.0850 0.3133 0.4331; 0.0971 0.8099 0.4300; 0.9249 0.0613 0.4295; 0.9232 0.5611 0.4292; 0.5396 0.3835 0.4099; 0.4563 0.1279 0.4094; 0.4618 0.6306 0.4064; 0.5560 0.8817 0.4056; 0.8929 0.2007 0.3545; 0.0854 0.9374 0.3514; 0.9275 0.6890 0.3500; 0.0746 0.4434 0.3498; 0.4301 0.1263 0.3278; 0.5305 0.3703 0.3274; 0.5466 0.8772 0.3197; 0.4663 0.6204 0.3189; 0.8678 0.0578 0.2838; 0.0548 0.3076 0.2718; 0.1197 0.8226 0.2671; 0.9278 0.5729 0.2643; 0.5306 0.4005 0.2437; 0.4179 0.1215 0.2419", "Y": "0.2426 0.2693 0.7036", "Zr": "0.7022 0.0078 0.6982; 0.3023 0.7681 0.6981; 0.7363 0.2327 0.6185; 0.7426 0.7340 0.6144; 0.2697 0.2654 0.5335; 0.2740 0.7671 0.5316; 0.7342 0.2310 0.4502; 0.7460 0.7344 0.4490; 0.2559 0.2666 0.3702; 0.2947 0.7699 0.3653; 0.8034 0.7367 0.2903; 0.7006 0.2346 0.2844", "Hf": "0.7517 0.5159 0.6961; 0.2647 0.9855 0.6155; 0.2763 0.4833 0.6153; 0.7344 0.5158 0.5329; 0.7340 0.0170 0.5327; 0.2677 0.4849 0.4514; 0.2717 0.9824 0.4493; 0.7169 0.5133 0.3675; 0.7322 0.0240 0.3647; 0.2312 0.9962 0.2880; 0.2336 0.4699 0.2869"}}, "notes_on_the_results": {"doubts": ["With the host's own atoms put back, the film with the dopants in the bottom layer relaxes in PET-MAD to 0.44 eV over the undoped film, so its values probably include a lasting rearrangement of the host or its protons."]}, "run_times": ["a crystal's r²SCAN+rVV10 relaxation in VASP, with steps from PET-MAD, 2 runs (12 atoms): 219 to 473 s each on 16 vCPUs (AMD EPYC).", "a search of the faces with the learned potential PET-MAD, 4 runs (36 to 78 atoms): 232 to 714 s each on 16 vCPUs (AMD EPYC).", "a film's r²SCAN+rVV10 relaxation in VASP, with steps from PET-MAD, 16 runs (78 to 79 atoms): 700 to 2,220 s each on 16 vCPUs (AMD EPYC, Intel Xeon).", "a search of the dopants' sites with the learned potential PET-MAD, 16 runs (79 atoms): 208 to 600 s each on 32 vCPUs (AMD EPYC, Intel Xeon).", "a search of the dopants' sites with the learned potential PET-MAD, 6 runs (79 atoms): 27 to 194 s each on 8 vCPUs (AMD EPYC, Intel Xeon).", "a film's single points in VASP, in r²SCAN+rVV10, r²SCAN, PBEsol and the LDA, with Bader's charges by critic2, 4 runs (78 to 79 atoms): 1,579 to 3,327 s each on 16 vCPUs (AMD EPYC, Intel Xeon).", "a film's r²SCAN+rVV10 single point in VASP, as a triplet, 4 runs (78 to 79 atoms): 3,197 to 4,564 s each on 16 vCPUs (AMD EPYC, Intel Xeon).", "a film's one-shot HSE06 single point in VASP, after one in r²SCAN+rVV10, 4 runs (78 to 79 atoms): 653 to 764 s each on 32 vCPUs (AMD EPYC, Intel Xeon).", "a crystal's single points in VASP, in r²SCAN+rVV10, r²SCAN, PBEsol and the LDA, with Bader's charges by critic2 (24 atoms): 470 s on 8 vCPUs (AMD EPYC).", "a crystal's one-shot HSE06 single point in VASP, after one in r²SCAN+rVV10, 2 runs (24 to 40 atoms): 182 to 751 s each on 16 vCPUs (AMD EPYC).", "a crystal's r²SCAN+rVV10 relaxation in VASP, with steps from PET-MAD (40 atoms): 1,171 s on 32 vCPUs (AMD EPYC).", "a crystal's single points in VASP, in r²SCAN+rVV10, r²SCAN, PBEsol and the LDA, with Bader's charges by critic2 (40 atoms): 1,337 s on 32 vCPUs (AMD EPYC).", "a crystal's single points in VASP, in r²SCAN+rVV10, r²SCAN, PBEsol and the LDA, with Bader's charges by critic2 (12 atoms): 176 s on 16 vCPUs (AMD EPYC).", "a crystal's one-shot HSE06 single point in VASP, after one in r²SCAN+rVV10 (12 atoms): 135 s on 8 vCPUs (AMD EPYC).", "a molecule's r²SCAN+rVV10 relaxation in VASP, and its single points in the other functionals (3 atoms): 457 s on 16 vCPUs (AMD EPYC)."]}